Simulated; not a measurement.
{"formula": "CsLi2(OH)3", "space_group": "P2_1/m", "property": "electric field gradients and quadrupole couplings", "method": {"name": "r²SCAN", "program": "dft", "known_error": "In our tests on 74 crystals, 83 quadrupole couplings of various elements lay typically 10% from the measured ones, and within 25% four times in five, though small ones can be far off."}, "notes": ["The gradients are for atoms at rest. Vzz is the tensor's principal value of largest size. A coupling is the size of eQVzz/h, for the isotope's tabulated quadrupole moment Q (Stone, IAEA, INDC(NDS)-0833, 2021). A site's number counts its element's sites in the structure's order.", "Our tests had no ²H. Where water or a CH₃, NH₃ or NH₄ group turns, a measured coupling is an average, and can be far smaller.", "The remaining notes are on the crystal's structure and ground state.", "The gap in r²SCAN is typically 20 to 30% too narrow, by our tests."], "caution": "Some of these results are doubtful; see the notes after them.", "structure": {"cell": {"a": 6.321, "b": 5.291, "c": 6.354, "beta": 106.16}, "sites": [["Cs", "2e", 0.1563, 0.25, 0.2747], ["Li", "4f", 0.3497, 0.0035, 0.8156], ["O", "2e", 0.1182, 0.25, 0.7881], ["O", "2e", 0.5977, 0.25, 0.9295], ["O", "2e", 0.6838, 0.25, 0.4093], ["H", "2e", -0.0066, 0.25, 0.6592], ["H", "2e", 0.6219, 0.25, 0.5312], ["H", "2e", 0.7307, 0.25, 0.8842]], "relaxed_in": "r²SCAN", "starting_structure": "a calculated one from the Materials Project"}, "values": {"sites": {"Cs": {"Vzz_1e21_V_per_m2": 2.75, "asymmetry": 0.97, "isotope": "133Cs", "quadrupole_coupling_size_MHz": 0.228, "highest_NQR_line_MHz": 0.044}, "Li": {"Vzz_1e21_V_per_m2": -0.136, "asymmetry": 0.99, "isotope": "7Li", "quadrupole_coupling_size_MHz": 0.131, "highest_NQR_line_MHz": 0.076}, "O1": {"Vzz_1e21_V_per_m2": 12.9, "asymmetry": 0.05, "isotope": "17O", "quadrupole_coupling_size_MHz": 8.0, "highest_NQR_line_MHz": 2.4}, "O2": {"Vzz_1e21_V_per_m2": 14.1, "asymmetry": 0.0, "isotope": "17O", "quadrupole_coupling_size_MHz": 8.71, "highest_NQR_line_MHz": 2.61}, "O3": {"Vzz_1e21_V_per_m2": 14.3, "asymmetry": 0.01, "isotope": "17O", "quadrupole_coupling_size_MHz": 8.86, "highest_NQR_line_MHz": 2.66}, "H1": {"Vzz_1e21_V_per_m2": 4.19, "asymmetry": 0.01, "isotope": "2H", "quadrupole_coupling_size_MHz": 0.29, "highest_NQR_line_MHz": 0.218}, "H2": {"Vzz_1e21_V_per_m2": 4.69, "asymmetry": 0.01, "isotope": "2H", "quadrupole_coupling_size_MHz": 0.324, "highest_NQR_line_MHz": 0.244}, "H3": {"Vzz_1e21_V_per_m2": 4.62, "asymmetry": 0.01, "isotope": "2H", "quadrupole_coupling_size_MHz": 0.319, "highest_NQR_line_MHz": 0.24}}}, "ground_state": {"method": "r²SCAN", "program": "dft", "energy_above_hull_meV_per_atom": 0, "magnetic_order": "none"}, "notes_on_the_results": {"notes": ["Where the asymmetry is near 1, Vzz's sign and axis say little.", "The remaining notes are on the crystal's structure and ground state.", "Learned potentials relaxed some other structures of this formula and put them higher, and DFT didn't calculate them, so one may still be lower."]}, "run_times": {"this_property": ["r²SCAN single point with electric field gradients (18 atoms, 200 k-points): 6 s on 16 vCPUs (AMD EPYC)."]}}